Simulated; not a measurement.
{"formula": "Bi4SeS5", "space_group": "C2/m", "property": "point defect", "of": {"defect": "Se vacancy"}, "method": {"name": "r²SCAN+rVV10 supercell at one k-point, searched from several starting structures in PBEsol, corrected for its size, and set against HSE06's band edges", "program": "VASP 6.6.1, with our DFT code for the band edges and the permittivity, and pydefect 0.10.1 for the correction", "known_error": "Seven anion vacancies' levels were 0.6 eV from measured ones on average; formation energies were 0.5 eV off for Schottky and Frenkel pairs, nearly all in halides, and a like calculation of neutral oxygen vacancies was 0.8 eV off."}, "notes": ["Charges from +2 to 0 were calculated, in a supercell of 50 atoms whose images lie 10.7 Å apart. There, at one mean-value k-point, away from Γ, VASP relaxed seven defect structures with PBEsol, and then, with r²SCAN+rVV10, the best at each charge that the defect held. A relaxation stops, often at its first step in the second functional, once it is predicted to gain under 4 meV more in the first or 8 meV in the second, and that gain is counted. One that runs out of steps may have up to 50 meV left. The size correction (after Kumagai and Oba) uses a static permittivity of 62 to over 200 by axis.", "The remaining notes are on the crystal's structure and ground state.", "The ground state's two gaps alone don't show whether spin–orbit coupling has inverted the bands.", "Without spin–orbit coupling, the gap in r²SCAN+rVV10 of a compound of Pb, Bi or Po can be far wider than the real one, as it is in PbTe and Bi₂Te₃.", "With spin–orbit coupling a gap in r²SCAN+rVV10 is usually too narrow, unless the bands are inverted, so it needn't be nearer the real one than the gap without."], "caution": "Some of these results are doubtful; see the notes after them.", "values": {"host_band_gap_eV": 0.99, "stable_charges": [2, 0], "further_charges_may_be_stable": true, "transition_levels": [{"charges": "+2/0", "above_valence_band_eV": 0.39, "below_conduction_band_eV": 0.6}], "formation_energy_with_fermi_level_at_valence_band_top_eV": {"+2": -0.13, "+1": 0.59, "0": 0.65}, "formation_energy_with_fermi_level_in_mid_gap_eV": 0.65, "growth_for_these_energies": {"favours_the_defect": "most", "chemical_potentials_from_elements_at_0_K_eV": {"Se": -0.73}, "in_equilibrium_with": ["the phases into which the crystal would decompose, in its place", "elemental Bi", "solid Bi₂S₃ from the Materials Project", "solid Bi₂Se₂S (structure by analogy)"]}, "opposite_growth": {"chemical_potentials_from_elements_at_0_K_eV": {"Se": 0.0}, "in_equilibrium_with": ["the phases into which the crystal would decompose, in its place", "elemental Se"], "adds_to_formation_energy_eV": 0.73}, "capture_of_a_carrier": {"charge_before": 1, "captures": "hole", "zero_phonon_line_eV": 0.72, "relaxation_energy_eV": 0.3, "mean_phonon_energy_meV": 16, "huang_rhys_factor": null, "classical_barrier_to_nonradiative_capture_eV": 0.15, "emission_peak_if_radiative_eV": 0.42, "emission_width_at_300_K_eV": 0.3}}, "structure": {"cell": {"a": 17.618, "b": 4.066, "c": 8.15, "beta": 105.84}, "sites": [["Bi", "4i", 0.1827, 0, 0.1146], ["Bi", "4i", 0.4844, 0, 0.7229], ["Se", "2a", 0, 0, 0], ["S", "2c", 0, 0, 0.5], ["S", "4i", 0.3377, 0, 0.1353], ["S", "4i", 0.3327, 0, 0.6524]], "relaxed_in": "r²SCAN+rVV10", "starting_structure": "a calculated one from the Alexandria database"}, "ground_state": {"method": "r²SCAN+rVV10", "program": "our DFT code", "energy_above_hull_meV_per_atom": 102, "magnetic_order": "none"}, "notes_on_the_results": {"notes": ["Aligned by the mean electrostatic potential, HSE06's valence-band top lies 0.24 eV below r²SCAN+rVV10's, and its conduction-band bottom 0.02 eV above r²SCAN+rVV10's, whose gap is 0.73 eV with the supercell's settings. These values leave out spin–orbit coupling, which narrows the ground state's gap by 0.48 eV. Unless it is said below, a deep level stays put while those edges move, so its depth changes by that edge's shift.", "The level (+2/0) takes more than one electron at once (negative U), and there the charge +1 lies 0.33 eV higher.", "At a charge of +2, its 6 nearest Bi (at first 2.99 to 3.10 Å away) move by up to 0.3 Å outwards. At a charge of 0, its 6 nearest Bi (at first 2.99 to 3.10 Å away) move by up to 0.2 Å inwards.", "These energies put the crystal 102 meV per atom above its competing phases of other formulas, so it is taken as level with them, which narrows the chemical potentials' range or fixes them.", "At a charge of +1 the defect can capture a hole from the valence-band top, which frees 0.72 eV. The atoms then move, by 11.6 amu^½ Å in mass-weighted distance, and give 0.30 eV to phonons, so the emission peaks at 0.42 eV. Of that relaxation, 0.07 eV is the correction for the cell's size, mostly for the ions' polarisation beyond it. The motion and its forces are only those within the cell. By the forces that set off that motion, the phonons' mean energy is 16 meV, and so the Huang–Rhys factor is 18. That makes the band 0.16 eV wide at half its height in the cold, and 0.30 eV at 300 K. The two states' parabolas cross 0.15 eV up, which is the classical barrier to capture without light. Any error in HSE06's gap passes into these energies. This capture is at the level (+2/+1), 0.72 eV above the valence-band top and 0.27 eV below the conduction-band bottom. That isn't among the levels above, since the state at a charge of +1 misses being stable by 0.33 eV where it comes nearest. In that state, with one unpaired electron and 40% of the atoms' spin on two Bi, its 6 nearest Bi (at first 2.99 to 3.10 Å away) move by up to 0.1 Å outwards and 0.2 Å inwards. Stiff modes rule the phonons' mean energy, and far softer ones the atoms' motion, so that Huang–Rhys factor can't be trusted. In our tests in GaN, this method's emission peaks were 0.15 to 0.9 eV too low.", "No run was made at a negative charge, since the search stops where PBEsol shows no level of the defect's own for more electrons, so such a state isn't ruled out. Not every starting structure settled in the search for a distortion that traps an electron at a charge of +2, so a lower state at a charge of +1 may have been missed.", "With the Fermi level less than 0.07 eV above the valence-band top its energy is below zero, so it would form until it had pushed the Fermi level back. No growth is in equilibrium with so unstable a crystal. Its own atoms' chemical potentials are on average 0.10 eV higher than those that are used, and one element's may be many times that, which would shift the formation energies, but not the levels."]}, "run_times": {"this_property": ["Our DFT code, r²SCAN single point, 2 runs (10 atoms): 6 s (36 k-points) and 20 s (160 k-points) on 4 vCPUs (Intel Xeon).", "Our DFT code, r²SCAN single point with band energies, 3 runs (10 atoms, 96 k-points): from 10 s (bands at 15 k-points) to 59 s (bands at 157 k-points) on 4 vCPUs (Intel Xeon), summing to 97 s.", "Our DFT code, HSE06 single point with band energies (10 atoms, 80 k-points, bands at 7 k-points): 4.8 min on 16 vCPUs (AMD EPYC).", "Our DFT code, r²SCAN single point with band energies (10 atoms, 80 k-points, bands at 4 k-points): 12 s on 4 vCPUs (AMD EPYC).", "Our DFT code, r²SCAN DFPT Γ-point phonons, permittivity and Born charges with their ground state (10 atoms, 96 k-points, 1,024-point k-mesh for the density and further k-points of its own for the field's response): 15 s on one H100 GPU.", "Our DFT code, r²SCAN DFPT Γ-point phonons with their ground state (10 atoms, 405 k-points): 34 min on 16 vCPUs (Intel Xeon 6975P-C).", "pydefect, finite-size charge corrections, 8 runs: 2 to 4 s each on 4 vCPUs (AMD EPYC), summing to 26 s.", "Its runs, timed or not, include those on the perfect crystal, and any on an element, but not those behind its hull of competing phases."]}}